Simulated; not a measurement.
{"film": "amorphous In–Ga–Zn oxide (In:Ga:Zn = 2:3:1)", "defect": "one added H", "method": "Plane-wave PAW DFT in VASP 6.6.1, with the potentials In_d, Ga_d_GW, Zn, O and H, at 450 eV, in a periodic amorphous cell of about 72 metal atoms, made self-consistent at the one k-point (¼, ¼, ¼). Each run begins with a rough one in PBEsol, which in a charged cell gives a BRMIX warning, as it starts from neutral atoms. Every run is a single point at a structure that r²SCAN relaxed in our DFT code, in a cell that a learned potential had quenched. A defect's structure is a minimum from a search about one site. It needn't be the lowest there, nor its charge the stable one. The cell has one defect for about 100 O, and a uniform background cancels any charge. Its O are matched to the perfect film's by the least movement, which also names any vacant site, and a distance from the defect is from the nearest of that site and its H. r²SCAN and LAK are meta-GGAs, and HSE06 is a screened hybrid. A quadrupole coupling, as NMR sees it, is C_Q = eQV_zz/h, where V_zz is the largest principal value in size of the electric field gradient at the nucleus, with the atoms at rest and no spin. η is that tensor's asymmetry, from 0 to 1, and near 1 the sign of C_Q means little. Q is 2.85783 for ²H, −25.58 for ¹⁷O, 772 for ¹¹⁵In, 107 for ⁷¹Ga and 122 for ⁶⁷Zn, in mb (Pyykkö, Mol. Phys. 116, 1328, 2018), the last good to 8%. The cores are frozen, so their polarisation is left out. The atoms described are any H, any hydroxyl's O, the nearest metal to any H on metal and, where electrons are trapped, the nearby metal or pair of metals whose spheres gain most s electrons in r²SCAN. Beside an H, those must also match the metals that hold the electrons in our DFT code. If that leaves no O or no metal, the most changed one is added, which is that within 4 Å whose 1s level the defect moves most, up or down. In, Ga and Zn count as bonded to O within 2.65, 2.35 and 2.5 Å, and to H within 2.45, 2.2 and 2.25, and H to O within 1.3.", "film's_making": "The film is modelled by 8 cubic, periodic and stoichiometric cells of 174 atoms, with no surface and no hydrogen of their own. A learned potential cooled each from a melt, at 10 K/ps from 1,900 to 700 K, at no pressure. r²SCAN relaxed the cells to zero pressure, though a cube keeps a shear stress of about 1 GPa, and aged them: it put a vacancy (neutral, and +2) or a proton at each O, or a hydride beside each metal atom, relaxed, undid that and relaxed again, and kept any form that was over 0.04 eV lower with no O–O or metal–metal bond. A wider search can still find lower ones. A sputtered or ALD film isn't made so, and its structure may differ.", "known_errors": "Against PySCF's r²SCAN with all electrons in 11 small molecules, the gradients at In, Ga and Zn were on average 10 to 12% too small with the usual potentials, and 2 to 4% with semicore ones, which free the next s and p shells. With either they were about 4% too small at O, and 3% too large at H. In four cells of amorphous InGaZnO₄, semicore potentials raised In's by 10%, Ga's by 9% and Zn's by 4%. No value here is corrected for that. In five defects' cells with the usual potentials, a cutoff of 600 eV or four k-points moved an element's in r²SCAN by under 1% on average. No larger cell was tried, and no second code has repeated a film.", "lab_check": "Against seven measured couplings of Zn, Ga and O in crystalline oxides and hydroxides, r²SCAN's median miss was 20%, which misses our bar of 15%, LAK's 20% and HSE06's 18%. r²SCAN's were 20 to 26% too small at three Ga, 43% at the one Zn, and up to 17% too large at three O. With semicore potentials, which we tried afterwards, its median miss was 18%. We found none at In or H, or in a film.", "series": "Quadrupole couplings: added H atoms in amorphous In–Ga–Zn oxide (In:Ga:Zn = 2:3:1)", "cell": {"name": "cell 4, site 146", "atoms_with_no_defect": "In24 Ga36 Zn12 O102", "side_Å": 13.04, "film's_density_g/cm³": 5.81}, "charge": "−1", "hydrogen_is": "a hydroxyl", "atoms_within_4_Å_of_the_defect_or_described_below,_by_their_numbers_in_this_cell,_xyz_in_Å": "H 174: 0.00 0.00 0.00; O 78: -0.34 -0.36 -0.83; Ga 46: 0.40 0.97 -2.16; O 130: 1.34 1.86 -0.88; O 113: -2.09 1.30 0.48; Ga 47: -1.13 -2.20 -0.44; In 17: 0.57 -0.91 2.34; O 161: 2.02 0.52 1.70; Ga 55: -2.34 0.54 -1.22; O 146: 0.76 -2.55 0.46; In 4: -0.60 2.85 0.30; O 172: -1.28 1.92 -1.93; O 124: -2.02 -1.91 1.31; In 1: -2.19 0.03 2.17; O 139: -2.82 -1.29 -1.00; O 142: 3.19 -0.76 -0.82; Ga 59: 2.43 -2.42 -0.33; O 110: 0.95 -0.44 -3.29; Ga 56: 3.45 0.55 0.58; O 103: -0.51 -2.80 -2.17; O 156: 0.06 3.03 2.27; O 93: -1.89 -0.38 -3.42; Ga 33: -0.47 -1.62 -3.58", "about_this_form": ["In r²SCAN this form's highest filled level lies over the conduction edge or within 0.3 eV of it, so in a larger cell the band may take its electrons.", "Its H is bonded as at charge +1, and metals nearby trap the two further electrons. Except in Ga-rich films with no In, such forms nearly always lie over their site's form at +1 in HSE06, even with the Fermi level at the conduction edge."], "nuclei": [{"nucleus": "²H of atom 174", "is": "a hydroxyl's H", "neighbours_(and_how_many_O_each_metal_has)": "nearest O at 0.969 and 2.46 Å; its O has Ga at 2.02 Å (5 O), Ga at 2.04 Å (6 O), Ga at 2.23 Å (5 O)", "C_Q_MHz": {"r²SCAN": 0.286, "LAK": 0.286, "HSE06": 0.288}, "η": {"r²SCAN": 0.08, "LAK": 0.08, "HSE06": 0.08}}, {"nucleus": "¹⁷O of atom 78", "is": "a hydroxyl's O", "neighbours_(and_how_many_O_each_metal_has)": "Ga at 2.02 Å (5 O), Ga at 2.04 Å (6 O), Ga at 2.23 Å (5 O); H at 0.969 Å", "from_the_defect_Å": 0.97, "in_the_perfect_film": "Ga at 1.91 Å (5 O), Ga at 1.92 Å (6 O), Ga at 1.96 Å (6 O)", "moved_from_there_Å": 0.2, "in_the_perfect_film_in_r²SCAN": {"C_Q_MHz": 4.17, "η": 0.92}, "C_Q_MHz": {"r²SCAN": -6.69, "LAK": -6.96, "HSE06": -6.62}, "η": {"r²SCAN": 0.9, "LAK": 0.82, "HSE06": 0.92}}, {"nucleus": "¹¹⁵In of atom 17", "is": "a metal with a share of the trapped electrons", "neighbours": "O at 2.13, 2.16, 2.41 and 2.50 Å; nearest metal In at 2.92 Å", "from_the_defect_Å": 2.57, "in_the_perfect_film": "O at 2.05, 2.09, 2.11, 2.23 and 2.36 Å; nearest metal Ga at 3.10 Å", "moved_from_there_Å": 0.4, "s_electrons_gained_in_r²SCAN": 0.22, "in_the_perfect_film_in_r²SCAN": {"C_Q_MHz": 250, "η": 0.69}, "C_Q_MHz": {"r²SCAN": 261, "LAK": 268, "HSE06": 278}, "η": {"r²SCAN": 0.78, "LAK": 0.85, "HSE06": 0.81}}], "other_atoms_within_4_Å": {"columns": "the atom (and its neighbours), its distance from the defect in Å, C_Q in MHz in the perfect film in r²SCAN, the same here in r²SCAN, LAK and HSE06, and η here in r²SCAN", "rows": ["Ga 46 (5 O) 2.40 8.8 -21.4 -21.6 -22.3 0.42", "O 130 (InGa2, was Ga3) 2.46 3.93 5.36 5.16 5.50 0.18", "O 113 (In2Ga, was In3Ga) 2.51 2.49 5.24 4.95 5.42 0.33", "Ga 47 (6 O) 2.51 -11.2 14.1 14.3 14.7 0.71", "O 161 (In2Ga) 2.69 6.24 5.33 4.99 5.56 0.59", "Ga 55 (5 O, was 6 O) 2.70 -11.6 23.7 23.9 24.3 0.85", "O 146 (In2Ga2) 2.70 2.47 3.11 2.95 3.25 0.95", "In 4 (6 O, was 5 O) 2.93 211 169 167 178 0.97", "O 172 (In2Ga2) 3.01 2.27 3.28 3.20 3.35 0.45", "O 124 (In2GaZn, was In2Ga) 3.08 4.26 3.94 3.73 4.18 0.11", "In 1 (4 O, was 5 O) 3.08 -53 -177 -169 -186 0.56", "O 139 (InGa2Zn) 3.25 -1.83 1.46 1.51 1.38 0.53", "O 142 (Ga3) 3.38 5.65 5.77 5.41 5.98 0.26", "Ga 59 (4 O) 3.45 7.9 -10.2 -10.3 -10.7 0.45", "O 110 (Ga3) 3.45 3.78 4.28 4.04 4.40 0.54", "Ga 56 (4 O, was 5 O) 3.54 19.7 17.8 17.9 18.5 0.98", "O 103 (InGa2) 3.58 4.17 4.39 4.12 4.58 0.59", "O 156 (In2Ga) 3.78 6.21 5.56 5.08 5.87 0.47", "O 93 (In2Ga, was In2Ga2) 3.92 2.65 3.59 3.37 3.74 0.45", "Ga 33 (4 O) 3.96 15.4 13.9 13.9 14.3 0.31"]}, "run_times": ["r²SCAN ground state, with core levels and field gradients, in VASP, 2 runs (174 to 175 atoms): 586 to 665 s each on 16 vCPUs (AMD EPYC, Intel Xeon).", "LAK ground state, with core levels and field gradients, in VASP (175 atoms): 631 s on 16 vCPUs (Intel Xeon).", "HSE06 ground state, with core levels and field gradients, in VASP (175 atoms): 4,695 s on 16 vCPUs (AMD EPYC)."]}